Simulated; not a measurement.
{"title": "A matched pair for the selective deposition of Mo: MoOCl₄, with no inhibitor, on TaN(100) and on SiO₂", "precursor": "MoOCl₄ [tetrachlorooxomolybdenum]", "co-reactant": "H₂ [hydrogen]", "series": ["Selective deposition: MoOCl₄ [tetrachlorooxomolybdenum], with no inhibitor, on two surfaces. The first is each member in turn, and the second is amorphous SiO₂ with 4.1 OH per nm²", "Selective deposition: each precursor, with no inhibitor, on two surfaces. The first is bare cubic TaN(100), distorted, and the second is amorphous SiO₂ with 4.1 OH per nm²"], "method": "Plane-wave PAW DFT, on periodic slabs. Learned potentials quenched any glass and proposed the poses and paths, and r²SCAN+rVV10 refined the lowest, so it gives the structures, bond lengths and charges. The other functionals' energies are single points on those structures, with hybrids only where the slab has a gap. A lower pose or path may exist, and only a few sorts of first reaction were searched.", "known_errors": "Such calculations failed our test of whether they predict a measured selectivity. A kinetic rule, which we fixed beforehand, turned their energies into a call of growth on one surface, on the other, or with no selectivity. It was right for 22 of 50 published cases (44%), where always saying “no selectivity” is right for 25. Of the 25 selective cases it got 6 and had 3 backwards, and it called 9 of the other 25 selective. Where all the functionals agreed it was right for 19 of 38. On 24 further cases it got 11, as does that same guess. This tests the slabs, the energies and that rule together, and says nothing of any one energy's accuracy. The simpler comparisons of rates that are given here weren't tested themselves, and neither they nor the methods' agreement should be read as a forecast of whether or where a film grows. Each surface is one small, ideal patch, which is taken to stay as it is. A rate is that of the most reactive site that was found, however scarce, so a face with few such sites can seem as reactive as one with many. Steps, grain boundaries, dirt, later reactions, the precursor's decomposition in the gas and the growth of nuclei are left out, so a ratio of first steps' rates isn't a film's selectivity. This method's transition states missed our check against measurements: r²SCAN+rVV10 put 18 of 19, mostly of small molecules on silicon and metals, lower against the gas than experiments do, and was off by 0.38 eV on average (76% of their mean size, or 3.7 decades in a rate at 250 °C), and rev-vdW-DF2 by 0.30 eV (59%). A second check judged r²SCAN+rVV10's mean errors by pass marks that we fixed beforehand. Its measurements are mostly of small molecules, and its desorptions mostly of weakly bound ones, near 200 K. The 55 free-energy barriers to desorption from metals were 22% off, mostly too high, which passes, but is no better than guessing one value for all (rev-vdW-DF2 was 30% off, mostly too low, and misses). Without Au and Ag r²SCAN+rVV10's error is 32%, which would miss. The 31 on bare oxides and graphite were 18% off, which passes (rev-vdW-DF2 was 29% off, and misses). The 20 prefactors of desorption were 1.5 decades off, mostly too high, which only just passes, but is no better than guessing one value for all. The 16 free-energy barriers to a first reaction on metals were 26% off, mostly too low, which misses (rev-vdW-DF2 was 26% off, mostly too low, and misses). The 14 free-energy barriers to a layer's decomposition on metals were 51% off, mostly too high, which misses, and is no better than guessing one value for all (rev-vdW-DF2 was 50% off, and misses). The worst was four times too high, in a perfect layer that left its fragments no free site, and 3 more layers gave no value. The 10 chances that a precursor reacts at a collision were 4.2 decades off, too high in 8, which misses, and is no better than guessing one value for all (rev-vdW-DF2 was 4.0 decades off, too high in 8, and misses). About half of those references are our estimates from the dose that saturates a face, whereas the calculation is for its best site. The 12 chances that H₂ or CH₄ reacts at a collision with a metal were 1.6 decades off, too high in 12, which passes (rev-vdW-DF2 was 1.0 decades off, too high in 10, and passes). The 43 full layers' densities were 27% off, which misses. On metals the outcome was right for 42 of 43 molecules that react on heating, and 18 of 27 that leave whole, which misses. Another 5 of its slowest cases hadn't ended. No rate was checked for a precursor of Mo, Ru or Hf, on a native oxide, or for any precursor on a layer. The TaN(100) slab isn't in its lowest form. The values here count from the slab as it was prepared, unless they say otherwise. We didn't test whether a state has taken a lower form. Our TaN(100) has only three planes, which may be too few. The SiO₂ slab isn't in its lowest form. The values here count from the slab as it was prepared, unless they say otherwise.", "definitions": "Energies are electronic ones, in eV, with no zero-point term. A binding energy, a top and a reaction energy count from the surface and the molecule apart, and are negative where they lie lower. A reaction's top is its highest saddle, or what stands in for one, and its products may lie higher still. Its barrier is that top above the whole molecule's bound state, as it's given. No barrier was searched between that state and the gas or a path's start, so the desorption barrier is taken as the binding's size. A reaction's values are those of the site where its path was followed, and its product may lie lower at another. A table of the fastest reaction's rates takes each method's own fastest at each temperature. A star marks what is bound to the surface, and ·H a molecule or ligand that has taken up a hydrogen.", "rates": {"about": "Rates are by transition-state theory, from each named method's energies on r²SCAN+rVV10's structures, with a value for each temperature. The spread is the range of the methods' logarithms. rev-vdW-DF2 and optB88-vdW are close kin, so their agreement shows little. Gases are ideal, with their translation, rigid rotation, symmetry number and spin. Calculated vibrations are r²SCAN+rVV10's harmonic ones, of the whole molecule and of the surface's light atoms that it engages. A small imaginary one counts as real, and any under 50 cm⁻¹ is raised to that. Estimated vibrations come from a rule of ours, which turns a gas's rigid motions into soft vibrations and is fitted to calculated ones, so their prefactors are only typical ones. On 919 calculated states, most of them outside that fit, it misses the free energy's thermal part by 12% on average (about 13-fold in a rate at 280 °C), and by far more with bulky ligands, so it's shifted to match a like calculated state where there is one. Where H₂ meets a precursor's fragment, the estimate for a top or an added product is instead the median of the like calculated ones, which misses those by 7% on average. Every site is taken to cover 0.2 nm², to match the calculated one, to ignore its neighbours and to trap each molecule that strikes it while it's empty. Desorption follows from that by detailed balance. “At once” marks a constant over kT/h, about 10¹³ s⁻¹, where this theory fails and no spread is given. A reaction's rate is how fast an unreacted site is converted for good, if that were its only reaction. A product can fall back until its by-product leaves, or until a further step uses it up, which is assumed to take a second. Only the time that a site spends unreacted is counted, so a rate can exceed that step's. An H atom that splits off an arriving molecule on a metal is assumed not to return. The rate includes the wait for a molecule, so it can't exceed the collisions, and methods that all reach that limit may still differ on the barrier. Tunnelling, other conformers and a weakly bound molecule's free gliding are left out, so the spread isn't the whole error. These are single steps on an ideal face, and not rates of growth.", "celsius": [250, 400, 550], "pressures_Pa": {"precursor": 10, "co-reactant": 100}}, "surfaces": {"TaN(100)": {"is": "bare cubic TaN(100), distorted", "note": "Real cubic TaN has vacancies. This perfect, thin slab distorts, which lifts one top N in four and lowers the energy by about 0.17 eV for each top Ta. That pattern is this cell's, not a measured one, and an adsorbate can change it.", "work_function_eV": {"r²SCAN+rVV10": 3.34}}, "SiO₂": {"is": "amorphous SiO₂ with 4.1 OH per nm²", "note": "This is one patch of 1.5 nm² of one glass, whose sites differ from each other and from other patches'. It has strained small rings, and hollows about 5 Å deep.", "slab's_band_edges_from_the_vacuum_eV": {"r²SCAN+rVV10": {"highest_filled": -8.15, "lowest_empty": -1.93}, "HSE06-D3(BJ)": {"highest_filled": -9.09, "lowest_empty": -1.75}}}}, "precursor_on_the_clean_surfaces": {"TaN(100)": {"cell": "1.54 nm², 96 atoms before the gas, 3×3 k-points and 540 eV", "doubts": ["Some of these results are doubtful; see the notes after them."], "whole_molecule": {"held_by": "1 bond between its O and the face's Ta, 3 bonds between its Cl and the face's Ta and 1 bond between its Mo and the face's N", "shortest_distances_Å": {"its O to the face's Ta": 1.85, "its Cl to the face's Ta": 2.4, "its Mo to the face's N": 2.23}, "its_most_stretched_bond": "Mo–O, by 22%", "bader_charge_of_the_bound_molecule_e": -1.95, "binding_energy_eV": {"r²SCAN+rVV10": -7.72, "rev-vdW-DF2": -6.73, "optB88-vdW": -6.91, "spread": "0.99 eV (13%)"}, "vibrations": "calculated", "desorption": {"log10_prefactor_per_second_at_400_C": 19.1, "log10_rate_constant_per_second": {"r²SCAN+rVV10": [-53.9, -37.6, -27.3], "rev-vdW-DF2": [-44.5, -30.3, -21.3], "optB88-vdW": [-46.2, -31.6, -22.4], "spread": [9.4, 7.3, 6.0]}}}, "fastest_reaction_by_r²SCAN+rVV10_at_400_C": {"equation": "MoOCl₄ → MoOCl₃* + Cl*", "doubts": ["Some of these results are doubtful; see the notes after them."], "sort": "scission of its Mo–Cl bond", "lengths_at_its_top_Å": {"Mo–Cl, parting": 3.25}, "bader_charge_of_the_gas's_atoms_at_its_end_e": -2.28, "barrier_eV": {"r²SCAN+rVV10": 0.42, "rev-vdW-DF2": 0.43, "optB88-vdW": 0.37, "spread": "0.06 eV (14%)"}, "top_eV": {"r²SCAN+rVV10": -7.3, "rev-vdW-DF2": -6.31, "optB88-vdW": -6.54, "spread": "0.99 eV (14%)"}, "reaction_energy_eV": {"r²SCAN+rVV10": -8.28, "rev-vdW-DF2": -7.23, "optB88-vdW": -7.4, "spread": "1.05 eV (13%)"}, "vibrations": "calculated", "log10_prefactor_per_second_at_400_C": 12.7, "notes_on_the_results": {"doubts": ["Its reaction energy is that of a lower form of the product, to which no way was calculated."]}}, "log10_rate_of_the_fastest_reaction_per_site_per_second": {"r²SCAN+rVV10": [4.1, 3.9, 3.4], "rev-vdW-DF2": [4.1, 3.6, 3.0], "optB88-vdW": [4.1, 3.6, 3.0], "spread": [0.0, 0.3, 0.4]}, "other_reactions": [{"equation": "MoOCl₄ → MoCl₄* + O*", "doubts": ["Some of these results are doubtful; see the notes after them."], "r²SCAN+rVV10": {"reaction_energy_eV": -7.95}, "notes_on_the_results": {"doubts": ["No path was found.", "Its reaction energy is that of a lower form of the product, to which no way was calculated."]}}], "notes_on_the_results": {"doubts": ["The bound molecule has a bond far longer than in the gas (Mo–O, by 22%), so it's only loosely called whole.", "The single point of the bound molecule has a force of 0.17 eV/Å, where the run that made its structure had 0.02. That run had no spin, and the single point has moments."]}}, "SiO₂": {"cell": "1.45 nm², 101 atoms before the gas, 1×1 k-points and 540 eV", "whole_molecule": {"held_by": "1 bond between its Mo and the face's O and 1 hydrogen bond between its Cl and the face's H", "shortest_distances_Å": {"its Mo to the face's O": 2.42, "its Cl to the face's H": 2.36}, "its_most_stretched_bond": "Mo–Cl, by 4%", "bader_charge_of_the_bound_molecule_e": -0.02, "binding_energy_eV": {"r²SCAN+rVV10": -0.96, "rev-vdW-DF2": -0.78, "optB88-vdW": -0.95, "HSE06-D3(BJ)": -0.97, "ωB97M-V": -0.99, "spread": "0.21 eV (22%)"}, "vibrations": "calculated", "desorption": {"log10_prefactor_per_second_at_400_C": 17.2, "log10_rate_constant_per_second": {"r²SCAN+rVV10": [9.2, 11.0, 12.1], "rev-vdW-DF2": [10.9, 12.3, 13.2], "optB88-vdW": [9.3, 11.0, 12.1], "HSE06-D3(BJ)": [9.0, 10.9, 12.0], "ωB97M-V": [8.9, 10.7, 11.9], "spread": [2.0, 1.6, 1.3]}}}, "fastest_reaction_by_r²SCAN+rVV10_at_400_C": {"equation": "O–H* + MoOCl₄ → O–MoOCl₃* + HCl", "doubts": ["Some of these results are doubtful; see the notes after them."], "sort": "exchange of its Cl with the face's O–H", "lengths_at_its_top_Å": {"O–Mo, forming": 3.18}, "barrier_eV": {"r²SCAN+rVV10": 0.66, "rev-vdW-DF2": 0.58, "optB88-vdW": 0.61, "HSE06-D3(BJ)": 0.63, "ωB97M-V": 0.68, "spread": "0.10 eV (15%)"}, "top_eV": {"r²SCAN+rVV10": -0.3, "rev-vdW-DF2": -0.2, "optB88-vdW": -0.33, "HSE06-D3(BJ)": -0.34, "ωB97M-V": -0.31, "spread": "0.14 eV (47%)"}, "reaction_energy_with_the_by_product_in_the_gas_eV": {"r²SCAN+rVV10": 0.03, "rev-vdW-DF2": 0.08, "optB88-vdW": -0.03, "HSE06-D3(BJ)": -0.04, "ωB97M-V": -0.06, "spread": "0.14 eV"}, "the_same_with_the_product_settled_to_a_lower_form_which_the_rates_do_not_use_eV": {"r²SCAN+rVV10": -0.5, "rev-vdW-DF2": -0.35, "optB88-vdW": -0.5, "HSE06-D3(BJ)": -0.54, "ωB97M-V": -0.63, "spread": "0.28 eV (56%)"}, "desorption_barrier_of_the_by_product_eV": {"r²SCAN+rVV10": 0.5, "rev-vdW-DF2": 0.4, "optB88-vdW": 0.44, "HSE06-D3(BJ)": 0.42, "ωB97M-V": 0.36, "spread": "0.14 eV (28%)"}, "vibrations": "calculated", "log10_prefactor_per_second_at_400_C": 13.0, "notes_on_the_results": {"doubts": ["Its top is that of an earlier step, on the one way that DFT traced back from its path's start, and another way might be lower."]}}, "log10_rate_of_the_fastest_reaction_per_site_per_second": {"r²SCAN+rVV10": [1.4, 1.0, 0.8], "rev-vdW-DF2": [0.5, 0.3, 0.2], "optB88-vdW": [1.8, 1.3, 1.0], "HSE06-D3(BJ)": [1.9, 1.4, 1.1], "ωB97M-V": [1.6, 1.1, 0.9], "spread": [1.4, 1.1, 0.9]}, "other_reactions": [{"equation": "O–H* + MoOCl₄ → O–MoCl₄(OH)*", "doubts": ["Some of these results are doubtful; see the notes after them."], "r²SCAN+rVV10": {"top_eV": -0.11, "reaction_energy_eV": -0.13}, "notes_on_the_results": {"doubts": ["At 400 °C its product mostly falls back.", "Its product is only a shoulder just past the saddle, and no settled form of it was found."]}}]}}, "co_reactant_on_the_clean_surface": {"TaN(100)": {"cell": "1.54 nm², 96 atoms before the gas, 3×3 k-points and 510 eV", "doubts": ["Some of these results are doubtful; see the notes after them."], "whole_molecule": {"held_by": "no bond or hydrogen bond, going by distances", "shortest_distances_Å": {"its H to the face's Ta": 2.24}, "bader_charge_of_the_bound_molecule_e": 0.0, "binding_energy_eV": {"r²SCAN+rVV10": -0.19, "rev-vdW-DF2": -0.08, "optB88-vdW": -0.08, "spread": "0.11 eV (58%)"}, "vibrations": "calculated", "desorption": {"log10_rate_constant_per_second": {"r²SCAN+rVV10": ["at once", "at once", "at once"], "rev-vdW-DF2": ["at once", "at once", "at once"], "optB88-vdW": ["at once", "at once", "at once"]}}}, "fastest_reaction_by_r²SCAN+rVV10_at_400_C": {"equation": "H₂ → H* + H*, on the face's metal atoms", "doubts": ["Some of these results are doubtful; see the notes after them."], "sort": "scission of its H–H bond on the face's metal atoms", "lengths_at_its_top_Å": {"H–H, parting": 1.07}, "bader_charge_of_the_gas's_atoms_at_its_end_e": -0.92, "barrier_eV": {"r²SCAN+rVV10": 0.33, "rev-vdW-DF2": 0.38, "optB88-vdW": 0.4, "spread": "0.07 eV (21%)"}, "top_eV": {"r²SCAN+rVV10": 0.13, "rev-vdW-DF2": 0.3, "optB88-vdW": 0.32, "spread": "0.19 eV (146%)"}, "reaction_energy_eV": {"r²SCAN+rVV10": -1.17, "rev-vdW-DF2": -0.83, "optB88-vdW": -0.94, "spread": "0.34 eV (29%)"}, "vibrations": "calculated", "log10_prefactor_per_second_at_400_C": 12.2, "notes_on_the_results": {"doubts": ["By r²SCAN+rVV10 at 400 °C its H could return within a second, so its rate holds only if that H is carried off."]}}, "log10_rate_of_the_fastest_reaction_per_site_per_second": {"r²SCAN+rVV10": [2.7, 2.9, 3.1], "rev-vdW-DF2": [1.1, 1.7, 2.1], "optB88-vdW": [0.9, 1.6, 2.0], "spread": [1.8, 1.3, 1.1]}, "other_reactions": [{"equation": "H₂ → H* + H*, with one H going to the face's N", "r²SCAN+rVV10": {"top_eV": 0.4, "reaction_energy_eV": -0.54}, "notes_on_the_results": {"doubts": ["At 400 °C its product mostly falls back."]}}], "notes_on_the_results": {"doubts": ["The single point of the bound molecule has a force of 0.13 eV/Å, where the run that made its structure had 0.02. That run had no spin, and the single point has moments."]}}}, "co_reactant_on_what_the_precursor_leaves_at_250_C": {"SiO₂": {"the_fragment": "It's the product of O–H* + MoOCl₄ → O–MoOCl₃* + HCl. The fragment is taken as given. By r²SCAN+rVV10 at 250 °C and 10 Pa it forms at 10^1.4 s⁻¹ for each site. That first reaction has doubts of its own. An atom that is called the face's may be the fragment's.", "cell": "1.45 nm², 105 atoms before the gas, 1×1 k-points and 540 eV", "whole_molecule": {"held_by": "no bond or hydrogen bond, going by distances", "shortest_distances_Å": {"its H to the face's Cl": 3.47}, "bader_charge_of_the_bound_molecule_e": 0.0, "binding_energy_eV": {"r²SCAN+rVV10": -0.02, "rev-vdW-DF2": -0.02, "optB88-vdW": -0.03, "HSE06-D3(BJ)": -0.04, "ωB97M-V": -0.03, "spread": "0.02 eV"}, "vibrations": "calculated", "desorption": {"log10_prefactor_per_second_at_400_C": 11.1, "log10_rate_constant_per_second": {"r²SCAN+rVV10": [12.0, 11.8, 11.6], "rev-vdW-DF2": [11.9, 11.8, 11.6], "optB88-vdW": [11.9, 11.7, 11.6], "HSE06-D3(BJ)": [11.8, 11.7, 11.5], "ωB97M-V": [11.9, 11.7, 11.6], "spread": [0.2, 0.1, 0.1]}}}, "fastest_reaction_by_r²SCAN+rVV10_at_400_C": {"equation": "MoOCl₃* + H₂ → MoHOCl₂* + HCl", "sort": "transfer of its hydrogen to the fragment's Cl", "lengths_at_its_top_Å": {"H–H, parting": 0.79, "H–Cl, forming": 2.05, "Mo–H, forming": 2.06}, "barrier_eV": {"r²SCAN+rVV10": 1.24, "rev-vdW-DF2": 1.26, "optB88-vdW": 1.28, "HSE06-D3(BJ)": 1.26, "ωB97M-V": 1.21, "spread": "0.07 eV (6%)"}, "top_eV": {"r²SCAN+rVV10": 1.21, "rev-vdW-DF2": 1.24, "optB88-vdW": 1.25, "HSE06-D3(BJ)": 1.22, "ωB97M-V": 1.18, "spread": "0.07 eV (6%)"}, "reaction_energy_with_the_by_product_in_the_gas_eV": {"r²SCAN+rVV10": 1.04, "rev-vdW-DF2": 1.02, "optB88-vdW": 1.09, "HSE06-D3(BJ)": 0.84, "ωB97M-V": 0.74, "spread": "0.35 eV (34%)"}, "desorption_barrier_of_the_by_product_eV": {"r²SCAN+rVV10": 0.39, "rev-vdW-DF2": 0.35, "optB88-vdW": 0.45, "HSE06-D3(BJ)": 0.42, "ωB97M-V": 0.39, "spread": "0.10 eV (26%)"}, "vibrations": "calculated", "log10_prefactor_per_second_at_400_C": 8.9}, "log10_rate_of_the_fastest_reaction_per_site_per_second": {"r²SCAN+rVV10": [-8.8, -6.0, -4.2], "rev-vdW-DF2": [-9.0, -6.2, -4.3], "optB88-vdW": [-9.1, -6.2, -4.4], "HSE06-D3(BJ)": [-8.8, -6.0, -4.2], "ωB97M-V": [-8.5, -5.8, -4.0], "spread": [0.6, 0.4, 0.4]}, "other_reactions": [{"equation": "MoOCl₃* + H₂ → MoHCl₃(OH)*", "r²SCAN+rVV10": {"top_eV": 2.19, "reaction_energy_eV": 1.09}, "notes_on_the_results": {"doubts": ["At 400 °C its product mostly falls back."]}}]}}, "comparison": {"about": "These are calculated steps on ideal slabs, and no forecast of whether or where a film grows, even where the methods agree. A rule that we built on such steps called 22 of 50 published cases of selective deposition rightly (44%), where always saying “no selectivity” gets 25. What follows comes from the same states as the rates above. The precursor's uptake is how often an empty site gains it for at least a second. Where the bound molecule stays that long, every collision is assumed to count, less any that a calculated saddle before that state turns back. Otherwise it's the collisions times the chance of its likeliest reaction that leaves its central atom there. It has a range where a product can fall back or carry that atom off, or where the whole molecule, if it ignored its neighbours, would fill most sites but leaves within a second, as the further step that uses that state up takes a second or no time. Where r²SCAN+rVV10 has a by-product leave within that second, its calculated exit is the further step, and gives no range.", "log10_of_the_precursor's_uptake_on_TaN(100)_over_that_on_SiO₂": {"r²SCAN+rVV10": [2.7, 3.1, 3.3], "rev-vdW-DF2": [3.6, 3.8, 3.8], "optB88-vdW": [2.4, 2.8, 3.0], "spread": [1.2, 1.0, 0.8]}, "at_400_C": "By r²SCAN+rVV10, on TaN(100) the precursor binds by 7.7 eV and stays, and is assumed to be taken up at every collision, which is an upper limit, as any barrier on its way in is left out. On TaN(100) its bound state already has a bond far longer than in the gas, and so is partly reacted. On SiO₂ the precursor is taken up by reacting (O–H* + MoOCl₄ → O–MoOCl₃* + HCl), at about 10^1 s⁻¹. On SiO₂ that reaction may have an easier way than the one that is given, so the rate may be too low. Its calculated uptake is at least tenfold faster on TaN(100) by all 3 methods. It's over 1 s⁻¹ on both by all 3 methods."}, "run_times": {"about": "Measured hours of all the calculations that this pair draws on, most of which other records share. A card is a GPU.", "programs": ["dft", "dft", "PET-MAD-S 1.6.0", "simple-dftd3 1.7"], "r²SCAN+rVV10": {"core_hours": 2294.24}, "rev-vdW-DF2": {"core_hours": 137.14}, "optB88-vdW": {"core_hours": 124.34}, "HSE06-D3(BJ)": {"core_hours": 8.16, "card_hours": 0.06}, "ωB97M-V": {"core_hours": 15.48, "card_hours": 0.13}, "searches, and other runs": {"core_hours": 392.38, "card_hours": 0.1}}}